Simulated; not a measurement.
{"formula": "CdBr2", "space_group": "R-3m", "property": "infrared spectrum", "method": {"name": "r²SCAN+rVV10, from the harmonic vibrations at Γ and the Born charges, with the response to a field in r²SCAN", "program": "dft", "known_error": "In our tests of r²SCAN on 200 measured infrared and Raman lines of 41 crystals, half of the frequencies were within 1.6% and nine in ten within 7%, soft ones worst, but no intensity was compared with a measurement."}, "notes": ["By symmetry, the optical modes are A1g + Eg, seen in Raman spectra alone; and A2u + Eu, seen in infrared spectra alone.", "Only a few kinds of bond are examined in naming a mode's motion, so it may also stretch others.", "The lines are at their harmonic, transverse frequencies. Stability away from Γ wasn't calculated. Intensities are areas, averaged over directions and for a mole of the formula as it's written. A relative one has the largest as 100, and is null where symmetry forbids the line. Brackets give the direction of the field that is absorbed. Only the main shares of the kinetic energy are given.", "The remaining notes are on the crystal's structure and ground state.", "The gap of a halide in r²SCAN+rVV10 is typically 25 to 35% too narrow, by our tests."], "values": {"infrared_active_lines": 2, "strongest_line_cm-1": 113, "its_intensity_km_per_mol": 217, "total_intensity_km_per_mol": 256, "highest_polar_longitudinal_frequency_cm-1": 183, "lines": [{"frequency_cm-1": 81, "symmetry": "Eg", "relative_intensity": null, "raman_active": true, "kinetic_energy": "Br 100%"}, {"frequency_cm-1": 113, "symmetry": "Eu (⊥ c)", "relative_intensity": 100, "raman_active": false, "kinetic_energy": "Cd 59%, Br 41%", "motion": "stretches Cd–Br"}, {"frequency_cm-1": 149, "symmetry": "A1g", "relative_intensity": null, "raman_active": true, "kinetic_energy": "Br 100%"}, {"frequency_cm-1": 164, "symmetry": "A2u (∥ c)", "relative_intensity": 18, "raman_active": false, "kinetic_energy": "Cd 59%, Br 41%", "motion": "stretches Cd–Br"}]}, "structure": {"cell": {"a": 3.981, "c": 18.869}, "sites": [["Cd", "3a", 0, 0, 0], ["Br", "6c", 0, 0, 0.2503]], "relaxed_in": "r²SCAN+rVV10", "starting_structure": "a calculated one from the Materials Project"}, "ground_state": {"method": "r²SCAN+rVV10", "program": "dft", "energy_above_hull_meV_per_atom": 0, "magnetic_order": "none"}, "notes_on_the_results": {"notes": ["The Born charges, as means over directions and each element's atoms, are 2.35 for Cd and −1.18 for Br. A line's dipole needn't follow from the mean Born charges, since their principal values run from 1.63 to 2.71 for Cd and from −1.35 to −0.82 for Br."]}, "run_times": {"this_property": ["r²SCAN+rVV10 finite-difference Γ-point phonons with their ground state (3 atoms, 108 k-points): 10 s on 4 vCPUs (Intel Xeon).", "r²SCAN DFPT permittivity and Born charges with their ground state (3 atoms, 108 k-points, further k-points of its own for the field's response): 12 s on 4 vCPUs (Intel Xeon).", "Together these used 88 vCPU-seconds."]}}